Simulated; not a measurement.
{"formula": "KHF2", "space_group": "I4/mcm", "property": "the phonon spectrum, its stability, and the vibrational entropy and zero-point energy", "method": {"name": "harmonic phonons, starting from the crystal as relaxed in r²SCAN", "program": "dft", "settings": {"functional": "r2SCAN"}, "run_in": "r²SCAN", "as_run": ["Harmonic phonons with r²SCAN, by frozen waves at 13 distinct wavevectors, interpolated by phonopy from a superlattice that is at least 20 Å across. The LO–TO splitting is from Born charges and ε∞ found by perturbation theory with r²SCAN."], "by_quantity": ["standard entropy: r²SCAN, harmonic, at 298 K", "heat capacity: r²SCAN, harmonic, at constant volume, at 298 K", "highest phonon at Γ without LO–TO splitting: r²SCAN, harmonic"], "in_general": "Force constants come from frozen waves, after relaxing the crystal again if the functional is another, and the LO–TO splitting from Born charges. Anharmonicity is left out, so a structure that heat keeps stable can have imaginary modes. Soft modes depend strongly on the cell, and therefore on the functional. Nine in ten simple crystals' entropies lie within 6% of measured ones (76 tests; CRC Handbook; Robie and Hemingway, 1995). The DFT code gives the forces and Born charges. Our own scripts find the force constants and frequencies at the calculated wavevectors. phonopy interpolates between them, and the scripts sum over its modes."}, "notes": ["Harmonic phonons with r²SCAN, by frozen waves at 13 distinct wavevectors, interpolated by phonopy from a superlattice that is at least 20 Å across. The LO–TO splitting is from Born charges and ε∞ found by perturbation theory with r²SCAN.", "Dispersion: every mode's frequency in cm⁻¹ along three lines from Γ, in the reciprocal axes of the conventional cell, up to the wave that doubles the primitive cell. A point with * is interpolated. At ζ = 0 the modes have the field of a long wave along that line."], "structure": {"cell": {"a": 5.613, "c": 6.732}, "sites": [["K", "4a", 0, 0, 0.25], ["H", "4d", 0, 0.5, 0], ["F", "8h", 0.1434, 0.6434, 0]], "relaxed_in": "r²SCAN", "starting_structure": "a measured one from the Crystallography Open Database"}, "values": {"has_no_imaginary_phonon_by_r²SCAN": true, "lowest_optical_phonon_at_Γ_(negative_if_imaginary)_by_r²SCAN_in_cm⁻¹": 100, "highest_phonon_at_Γ_without_the_LO_shift_by_r²SCAN_in_cm⁻¹": 1366, "lowest_phonon_among_the_waves_that_double_the_cell_(negative_if_imaginary)_by_r²SCAN_in_cm⁻¹": 70, "most_imaginary_phonon_(negative_or_0_if_there_is_none)_by_r²SCAN_in_cm⁻¹": 0, "top_of_the_phonon_spectrum_by_r²SCAN_in_cm⁻¹": 1698, "mean_phonon_frequency_by_r²SCAN_in_cm⁻¹": 476, "ratio_of_the_lowest_phonon_gap's_upper_edge_to_its_lower_(1_if_there_is_no_gap)_by_r²SCAN": 2.54, "zero-point_energy_by_r²SCAN_in_meV_per_atom": 88.5, "vibrational_entropy_at_298_K_by_r²SCAN_in_J/(K·mol_of_atoms)": 25.0, "harmonic_heat_capacity_at_298_K_by_r²SCAN_in_J/(K·mol_of_atoms)": 17.4}, "notes_on_the_results": {"notes": ["Stability: no mode is imaginary at the wavevectors that were calculated, and the interpolation finds none between them, though it can miss a weak instability to a uniform strain.", "At Γ the optical modes are at 100 (×2), 120, 137 (×2), 149, 155 (×2), 156, 164, 188 (×2), 210, 639, 648, 1213 (×2), 1237, 1288 and 1366 (×2) cm⁻¹. That is without the field of a longitudinal wave, with which the highest is 1698 cm⁻¹. No mode elsewhere is higher.", "On the zone's boundary, where a wave doubles the cell, the lowest mode at each point is 70 cm⁻¹ at q = (1/2, 1/2, 0), 86 cm⁻¹ at q = (1/2, 0, 1/2) and 92 cm⁻¹ at q = (0, 0, 1). The softest has 55% of its kinetic energy on K and 45% on F, and moves the atoms mostly along c. F moves furthest. Here q is in the reciprocal axes of the conventional cell.", "Branches, with each element's share of their kinetic energy: 16 from 0 to 251 cm⁻¹ (62% F, 37% K); 2 from 638 to 651 cm⁻¹ (100% F); 4 from 1203 to 1288 cm⁻¹ (97% H); 2 from 1364 to 1698 cm⁻¹ (97% H). The widest gap between them spans 552 cm⁻¹. The lowest gap runs from 251 to 638 cm⁻¹, and the frequency of its upper edge is 2.54 times that of its lower edge.", "The mean frequency is 476 cm⁻¹. By element it is 130 for K, 1287 for H and 243 for F. At 298 K the root-mean-square displacement along one axis, averaged over all directions, is 0.136 Å for K, 0.167 Å for H and 0.151 Å for F.", "The zero-point energy is 88.5 meV per atom, and the vibrational free energy, with it, is 49 meV per atom at 298 K, −53 at 600 K and −237 at 1000 K. At 298 K the entropy is 25.0 and the heat capacity at constant volume 17.4 J/(K·mol of atoms), which is 70% of 3R. These leave out anharmonicity and thermal expansion.", "Along (ζ, 0, 0), ζ = 0: 0 (×3), 100 (×2), 120, 137, 149, 155 (×2), 156, 164, 164, 188, 210, 235, 639, 648, 1213, 1237, 1255, 1288, 1366, 1698; ζ = 1/4*: 33, 44, 69, 99, 102, 122, 139, 148, 151, 155, 156, 159, 162, 183, 207, 229, 641, 646, 1228, 1238, 1252, 1287, 1366, 1660; ζ = 1/2: 64, 79, 98, 101, 117, 129, 134, 140, 141, 153, 156, 160, 160, 174, 200, 219, 643, 645, 1239, 1241, 1242, 1285, 1383, 1569; ζ = 3/4*: 85, 95, 100, 103, 117, 118, 124, 127, 131, 142, 162, 169, 174, 175, 199, 220, 639, 649, 1218, 1221, 1244, 1284, 1422, 1477; ζ = 1: 92 (×2), 105 (×2), 112, 114 (×2), 121, 131 (×2), 152, 174, 184 (×2), 204, 226, 638, 651, 1203 (×2), 1245, 1284, 1439 (×2).", "Along (ζ, ζ, 0), ζ = 0: as above; ζ = 1/8*: 24, 24, 54, 98, 103, 121, 133, 147, 153, 155, 158, 160, 163, 188, 209, 232, 640, 648, 1215, 1237, 1253, 1287, 1366, 1683; ζ = 1/4: 45, 48, 94, 102, 106, 121, 125, 143, 147, 150, 156, 161, 165, 189, 206, 224, 642, 647, 1218, 1239, 1243, 1286, 1365, 1648; ζ = 3/8*: 63, 67, 91, 103, 115, 120, 120, 138, 151, 152, 153, 161, 172, 190, 201, 209, 644, 646, 1221, 1226, 1240, 1285, 1364, 1612; ζ = 1/2: 70, 74, 90, 100, 110, 115, 119, 135, 151, 153, 162, 175, 181, 187, 191, 198, 644, 647, 1216, 1222, 1241, 1284, 1364, 1598.", "Along (0, 0, ζ), ζ = 0: 0 (×3), 100 (×2), 120, 137 (×2), 149, 155 (×2), 156, 188 (×2), 210, 251, 639, 648, 1213 (×2), 1264, 1288, 1366 (×2); ζ = 1/4*: 27 (×2), 55, 100 (×2), 120, 137 (×2), 150, 151 (×2), 155, 188 (×2), 208, 247, 639, 649, 1212 (×2), 1267, 1283, 1377 (×2); ζ = 1/2: 54 (×2), 102 (×2), 106, 121, 132 (×2), 142 (×2), 142, 154, 187 (×2), 212, 237, 639, 649, 1208 (×2), 1268, 1274, 1402 (×2); ζ = 3/4*: 79 (×2), 106 (×2), 121, 122 (×2), 123, 133 (×2), 150, 153, 185 (×2), 220, 221, 638, 650, 1204 (×2), 1252, 1281, 1428 (×2); ζ = 1: 92 (×2), 105 (×2), 112, 114 (×2), 121, 131 (×2), 152, 174, 184 (×2), 204, 226, 638, 651, 1203 (×2), 1245, 1284, 1439 (×2)."]}, "run_times": {"this_calculation": ["r²SCAN single point, 21 runs: from 4 s (8 atoms, 128 k-points) to 27 s (16 atoms, 4×4×4 k-mesh) on 4 vCPUs, summing to 5.2 min.", "r²SCAN single point, 49 runs (32 atoms, 32 k-points): 8 to 21 s each on 16 vCPUs, summing to 9.1 min.", "r²SCAN DFPT permittivity and Born charges with their ground state (8 atoms, 5×5×5 k-mesh): 25 s on 4 vCPUs (AMD EPYC).", "phonopy, phonon spectrum and thermal properties from given force constants (8 atoms): 3 s on 4 vCPUs (Intel Xeon).", "phonopy, phonon dispersion from given force constants (8 atoms): 2 s on 4 vCPUs (Intel Xeon).", "Together these used 2.8 vCPU-hours."]}}